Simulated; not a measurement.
{"formula": "Cr2Se3", "space_group": "P-1", "property": "orbital make-up of the electronic states", "method": {"name": "r²SCAN, with Löwdin's projections of the states", "program": "our DFT code", "known_error": "In our tests on 61 crystals, our DFT code and VASP agreed within 0.05 eV on a centre and 1 point on a share nine times in ten, but another choice of orbitals often changes a share by 10 to 60% of itself, and typically moves a centre by 0.1 eV, or by 0.3 for an early metal's d and 0.7 for a metal's p."}, "notes": ["Our DFT code projects the states on free atoms' orbitals, made orthogonal by Löwdin's method, and our own script averages over energy, so counts and shares are approximate.", "A shell's centre is the mean energy of the middle 80% of its filled states, over all its element's atoms, and its marks are the means around their 10% and 90% points. Its count includes its share of the bonds, so a formally empty shell has one too.", "Energies are from the Fermi level, and states are counted down to −17 eV. A shell may have gaps between its marks, so its centre is a mean and needn't be a level. Weight in a distant band can pull a mark far out, and the centre too.", "Densities of states are of both spins, and are converged to about 5%, except beside narrow peaks and in dips. Those at the Fermi level are averaged over about 0.1 eV, so beside a steep edge they take in its tail.", "The rest of the states lies in shells that aren't named, such as most elements' outer s, or in no orbital, as between the atoms. Most metals' empty p shells aren't projected on, so their neighbours' counts and shares take in part of that weight.", "These states are calculated without spin–orbit coupling, which would split Se 4p.", "The remaining notes are on the crystal's structure and ground state.", "r²SCAN can give a metal moments that are too large, or that the real one lacks, and can choose the wrong order.", "r²SCAN's large moments on Cr made several metals' volumes over 5% too large in our tests."], "caution": "The crystal's structure or ground state is in some doubt; see the notes after the results.", "structure": {"cell": {"a": 6.961, "b": 7.308, "c": 8.612, "alpha": 89.61, "beta": 75.84, "gamma": 73.88}, "sites": [["Cr", "2i", 0.0266, 0.2502, 0.0016], ["Cr", "2i", 0.3201, 0.4072, 0.653], ["Cr", "2i", 0.3309, 0.6699, 0.1698], ["Cr", "2i", 0.3429, 0.9253, 0.657], ["Se", "2i", 0.0433, 0.9773, 0.1884], ["Se", "2i", 0.0568, 0.4941, 0.1931], ["Se", "2i", 0.2823, 0.1764, 0.4686], ["Se", "2i", 0.2913, 0.6818, 0.4713], ["Se", "2i", 0.3761, 0.6515, 0.8595], ["Se", "2i", 0.3955, 0.1527, 0.8521]], "relaxed_in": "r²SCAN", "starting_structure": "a calculated one from the Alexandria database"}, "values": {"filled_shells": {"Cr 3d": {"electrons_per_atom": 4.8, "centre_eV": -2.37, "lower_mark_eV": -4.9, "upper_mark_eV": -1.0}, "Se 4p": {"electrons_per_atom": 4.6, "centre_eV": -3.13, "lower_mark_eV": -5.1, "upper_mark_eV": -1.1}}, "states_at_the_fermi_level_per_eV_per_atom": 0.049, "mean_states_per_eV_per_atom_in_ranges_from_the_fermi_level": {"−1.5 to 0 eV": 0.62, "−0.3 to 0 eV": 0.19, "0 to 0.3 eV": 0.084, "0 to 1.5 eV": 0.25}, "shares_at_the_fermi_level_percent": {"Se 4p": 60, "Cr 3d": 35, "the rest": 5}, "states_at_the_fermi_level_per_eV_per_atom_of_its_element": {"Cr 3d": 0.043, "Se 4p": 0.049}}, "ground_state": {"method": "r²SCAN", "program": "our DFT code", "energy_above_hull_meV_per_atom": 8, "magnetic_order": "ferromagnetic"}, "notes_on_the_results": {"notes": ["Within 1.5 eV of the Fermi level the density of states, per eV and atom and averaged over about 0.1 eV, is highest (1.13) at the lower end of that range. Within 1.5 eV of the Fermi level it is lowest (0.042) at +0.05 eV.", "The remaining notes are on the crystal's structure and ground state.", "The crystal lies 8 meV per atom above another structure of this formula, a measured one (COD 1527062) in space group R-3.", "The ground state's bands, in r²SCAN, touch or overlap only slightly, and that functional can close a real gap."]}, "run_times": {"this_property": ["Our DFT code, r²SCAN single point with density of states (20 atoms, 150 k-points, 800-point k-mesh for the density of states, spin-polarised): 5.2 min on 16 vCPUs (AMD EPYC)."]}}